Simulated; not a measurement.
{"formula": "La8RuIr2Pt", "space_group": "P2/m", "property": "relaxed structure and formation energy", "method": {"name": "r²SCAN", "program": "our DFT code", "known_error": "On alloys and other crystals with few anions or none in our tests, it missed measured formation enthalpies by 0.05 eV per atom and volumes by 1.5% on average. Its competing phases and elements may have used any of our builds. Put on one zero, their energies agreed within 0.13 meV per atom in nine of ten, but about one magnetic run in fifty ended in another state."}, "notes": ["A learned potential took the relaxation's first steps, and DFT finished it. No distortion of lower symmetry was looked for, except any that an order of spins or orbitals brings, so the crystal may be unstable against one.", "The values with spin–orbit coupling rest on a further run, with no atom moved. All the others leave it out. In our tests on six compounds, our DFT code and VASP differed by 0.01 eV per atom on average in the coupling's effect on the formation energy.", "The hull is built from a list of measured and predicted phases of these elements, in the same method. Most of those were relaxed by a learned potential and then loosely by DFT, which in a few left the potential's cell as it was.", "In our tests the cohesive energies of 22 transition metals missed by 0.4 eV per atom on average, and a compound carries its elements' errors in proportion.", "The states at the Fermi level are averaged over about 0.1 eV.", "A label such as La1 counts that element's sites, in the structure's order.", "The formation energy is relative to double hcp La, hcp Ru, fcc Ir and fcc Pt.", "Our list of phases has no other structure of this formula, so none was compared."], "structure": {"cell": {"a": 6.812, "b": 8.64, "c": 6.865, "beta": 90.49}, "sites": [["La", "2m", 0.2823, 0, 0.6728], ["La", "2n", 0.2894, 0.5, 0.6663], ["La", "4o", 0.2165, 0.2406, 0.1713], ["Ru", "1a", 0, 0, 0], ["Ir", "2l", 0.5, 0.2496, 0.5], ["Pt", "1b", 0, 0.5, 0]], "relaxed_in": "r²SCAN", "before_relaxation": {"source": "a calculated one from the Alexandria database", "space_group": "P2/m", "cell": {"a": 6.765, "b": 8.642, "c": 6.874, "beta": 90.26}, "sites": [["La", "2m", 0.2719, 0, 0.67], ["La", "2n", 0.2803, 0.5, 0.665], ["La", "4o", 0.2265, 0.2404, 0.169], ["Ru", "1a", 0, 0, 0], ["Ir", "2l", 0.5, 0.2497, 0.5], ["Pt", "1b", 0, 0.5, 0]]}}, "values": {"formation_energy_eV_per_atom": -0.626, "energy_above_hull_meV_per_atom": 27, "cohesive_energy_eV_per_atom": 5.43, "band_gap_eV": 0.0, "states_at_fermi_level_per_eV_per_atom": 0.81, "unenhanced_sommerfeld_coefficient_mJ_per_K2_per_mol_of_atoms": 1.91, "density_g_per_cm3": 7.36, "volume_Å3_per_atom": 33.67, "magnetic_order": "none", "formation_energy_with_spin_orbit_eV_per_atom": -0.606, "band_gap_with_spin_orbit_eV": 0.0, "states_at_fermi_level_with_spin_orbit_per_eV_per_atom": 0.82, "dimensions_of_bonding": 3, "is_polar": false, "nearest_neighbours_Å": {"La–Ru": 2.8, "La–Ir": 2.84, "La–Pt": 2.92}, "neighbours": {"La1": "2 Ir at 2.88 Å, 1 Ru at 2.97 Å and 9 La at 3.81 to 4.13 Å", "La2": "2 Ir at 2.84 Å, 1 Pt at 3.03 Å and 1 La at 3.68 Å", "La3": "1 Ru at 2.80 Å, 1 Pt at 2.92 Å, 1 Ir at 2.96 Å and 10 La at 3.76 to 4.27 Å", "Ru": "6 La (4 at 2.80 and 2 at 2.97 Å) [octahedron, angles 84 to 96°]", "Ir": "6 La (2 at 2.84, 2 at 2.88 and 2 at 2.96 Å) [octahedron, angles 81 to 98°]", "Pt": "6 La (4 at 2.92 and 2 at 3.03 Å) [octahedron, angles 80 to 100°]"}, "lowest_mixture_of_other_formulas": [{"formula": "La7Ir3", "space_group": "P6_3mc", "share_of_atoms": 0.417, "formation_energy_eV_per_atom": -0.635, "structure_is_from": "the Materials Project"}, {"formula": "La5RuPt2", "space_group": "Pnma", "share_of_atoms": 0.333, "formation_energy_eV_per_atom": -0.788, "structure_is_by_analogy": true}, {"formula": "La2Ru", "space_group": "Pnma", "share_of_atoms": 0.125, "formation_energy_eV_per_atom": -0.319, "structure_is_from": "OQMD"}, {"formula": "La2Ir", "space_group": "Pnma", "share_of_atoms": 0.125, "formation_energy_eV_per_atom": -0.685, "structure_is_from": "Alexandria"}], "energy_above_that_mixture_meV_per_atom": 27}, "notes_on_the_results": {"notes": ["No lower state came from starting with parallel or opposed spins."]}, "run_times": {"relaxation_and_ground_state": ["The learned potential PET-MAD, first guess at the structure, which DFT may not use (12 atoms): 18 s on 4 vCPUs (AMD EPYC).", "Our DFT code, r²SCAN single point, 2 runs (12 atoms): 24 s (90 k-points, light settings) and 60 s (36 k-points, spin-polarised) on 4 vCPUs (AMD EPYC).", "Our DFT code, r²SCAN single point, 10 runs (12 atoms): from 15 s to 30 s (both of those: 90 k-points, spin-polarised, light settings) on 16 vCPUs (AMD EPYC), summing to 3.6 min.", "Our DFT code, r²SCAN relaxation (12 atoms, 96 k-points, 7 steps): 31 s on 16 vCPUs (AMD EPYC).", "Our DFT code, r²SCAN single point with band energies (12 atoms, 108 k-points, bands at 186 k-points): 35 s on 16 vCPUs (AMD EPYC).", "Our DFT code, r²SCAN single point with density of states (12 atoms, 54 k-points, 432-point k-mesh for the density of states): 19 s on 16 vCPUs (AMD EPYC).", "Our DFT code, r²SCAN+SOC single point with density of states (12 atoms, 54 k-points, 432-point k-mesh for the density of states): 2.4 min on 16 vCPUs (AMD EPYC).", "Together these used 2.1 vCPU-hours."]}}